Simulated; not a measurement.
{"reaction": "[Sb(OH)₃] + C₄H₆O₆ ⇌ [Sb(C₄H₄O₆)(OH)(H₂O)₂]", "what": "Exchange of hydroxide, oxide or water for C₄H₆O₆, to give Sb(III) with 1 × L-tartrate, at a net charge of 0", "ligand": {"name": "L-tartrate", "as_a_neutral_molecule": "C₄H₆O₆", "SMILES_without_its_movable_protons,_and_with_its_donors_numbered": "[O-:2]C(=[O:3])[C@H]([O-:1])[C@@H]([O-:6])C([O-:4])=[O:5]"}, "about": "An equilibrium in water at 25 °C and infinite dilution, of the sort that decides what wet etches, cleans and polishes dissolve and keep in solution. A complex here has one central atom, and is given in its lowest form found, with whatever number of bound waters that has. Ions and ligands are crossed to fill series, so many of these species would really precipitate, polymerise or react further, or form too slowly to be seen, and none of that is considered.", "series": ["Exchange of hydroxide, oxide or water for C₄H₆O₆, to give M(III) with 1 × L-tartrate, at a net charge of 0", "Exchange of hydroxide, oxide or water for L, with a charge of 0, to give Sb(III) with 1 × L, at a net charge of 0", "Exchange of hydroxide, oxide or water for C₄H₆O₆, to give Sb(III) with n × L-tartrate, at a net charge of 0", "Exchange of hydroxide, oxide or water for C₄H₆O₆, to give Sb(III) with 1 × L-tartrate, at a net charge of q"], "method": {"solvent": "There are two models of the water, both inside a continuum. The fuller one gives each solute 12 explicit outer waters, beyond any that are bound to its centre. The other has no outer waters. The continuum has no hydrogen bonds, and hydrates small or highly charged ions too weakly, so without outer waters a reaction that neutralises charge is often too favourable by many powers of ten.", "structures": "The learned potential OrbMol-v2, with a cheap continuum and corrections from DFT, searched the number of bound waters, the donors, the protons' places, the shape and the conformation. The lowest forms were then relaxed in B3LYP-D4 by PySCF, in C-PCM water with SMD's radii, with def2-SVP on H to F, def2-TZVP on heavier atoms (less the main groups' f functions), and diffuse functions on N, chalcogens and halogens. They were ranked by their free energy in ωB97M-V, the main method, less 8 kJ/mol for each bound water, which is our estimate of its gain from outer waters. The lowest was given outer waters, as were any close second and any likely form with one or two more bound waters, which may last only among outer ones. The lowest of those was then taken, by that method and the potential's vibrations, or by DFT's own where those were in doubt. It's used in every method. The model with no outer waters uses the form from which that cluster was begun, which needn't be its own lowest. Except under its clusters, a species is described below as it is with no outer waters.", "outer_waters": "The learned potential searched about 250 arrangements of the outer waters on that form, and B3LYP-D4 relaxed the whole of the likeliest cluster in which the solute keeps its protons and ligands. Its vibrations are from one-sided differences of DFT's forces, less the potential's estimate of their anharmonic error. A solute X has the chemical potential of X(H₂O)₁₂, less that of (H₂O)₁₂ at a twelfth of the liquid's concentration. One minimum so stands for the liquid's many arrangements. Bound waters may come off as it relaxes, which leaves more than 12 outer ones, and those further ones are subtracted at water's own chemical potential. The solute's conformation isn't searched again among the waters, so it may keep an inner hydrogen bond that they would really open. A free ligand, or an ion with only water's ligands, usually has the mean of two or three independent searches. Any CCSD(T) value with outer waters is ωB97M-V's, plus what CCSD(T) changes in the reaction without them, in which each proton is for this counted as H₃O⁺ less H₂O. There is none if a species has another form among the waters.", "free_energies": "All methods share the terms for nuclear motion: a rigid rotor with B3LYP-D4's unscaled harmonic vibrations, from differences of its forces, with Grimme's free-rotor entropy for modes under about 100 cm⁻¹. Small imaginary wavenumbers, which waters' nearly free turns often give, count as real. The terms include the spin's multiplicity and the symmetry number, which for a complex and its clusters is that of its donors on the nearest ideal polyhedron, halved if it's chiral and its ligand isn't. A linear complex has the whole molecule's, if that is larger. Other forms, conformers and orbital degeneracy aren't counted. Solutes are at 1 mol/L, and water is the pure liquid.", "energies": "Final energies are single points by PySCF, in the def2-TZVPD basis with density fitting, in SMD's continuum of water at 25 °C, with SMD18's radii for Br and I and at least 2 Å for each metal. Elements past Kr have def2's scalar-relativistic core potentials, and there is no other relativity, no spin–orbit coupling and no counterpoise correction. The second continuum is C-PCM, with 1.2 times the van der Waals radii (1.32 Å for H, and at least 2.4 Å for metals) and no surface tensions. The values in a vacuum are on the same structures. There most ions with two or more negative charges don't bind their last electrons, which only the basis holds in. CCSD(T) is a composite estimate of its basis limit in a vacuum, with ωB97M-V's solvation energy added: Hartree–Fock in quadruple zeta, MP2's correlation extrapolated from triple and quadruple zeta (both by PySCF), and Psi4's DLPNO-CCSD(T) less its local MP2 in triple zeta, with its normal cut-offs, but for a tight one on pairs and looser ones on triples. The bases are jun-cc-pV(n+d)Z for H, B to F and Al to Cl, cc-pwCVnZ for the d block, and aug-cc-pwCVnZ less its highest diffuse shell for the heavier p block, with core potentials from Cu on. The d block's outer cores and the heavier p block's d shells are correlated, and other cores are frozen. On 14 small reactions of ours, the local approximation was 0.014 eV (0.6% of their mean size) from canonical CCSD(T) on average, and at most 0.04 eV (3%), and bound every complex a little too weakly.", "water": "With outer waters, a water molecule's chemical potential is the step from (H₂O)₁₂ to (H₂O)₁₃, by the means of about 16 searches of each. Without them, it's that of one molecule in the continuum, at 55.34 mol/L.", "properties": "Charges, spins and Wiberg's bond orders are of ωB97M-V's orbitals in SMD, in intrinsic atomic orbitals that are built on the free atoms' Hartree–Fock orbitals. The frontier levels are that calculation's too, where the lowest empty one is often a diffuse state, and the dipole is about the centre of mass.", "tests": "Of 464 species that were searched again with twice the starts, 13 came out over 14 kJ/mol lower with outer waters, which is 2.5 powers of ten in a constant, and 13 as much higher. The largest fall was 25 kJ/mol. Of 925 searches of outer waters on ions that had several, 1 ended over 25 kJ/mol above their middle one, or the lower of two. Such a stray is left out, but wouldn't be noticed in a complex with a ligand, which nearly always has only one. In 189 reactions with no outer waters, ωB97M-V/def2-QZVPPD was 2.9 kJ/mol from the main method on average (4.2% of their free energies' mean size). In 189 reactions with no outer waters, ωB97M-V by Psi4 was 0.9 kJ/mol from the main method on average (1.3% of their free energies' mean size).", "runs": "The runs below include those on rival forms, whose warnings needn't apply to the forms that are used."}, "results": [{"model": "with 12 outer waters", "equation": "[Sb(OH)₃] + C₄H₆O₆ ⇌ [Sb(C₄H₄O₆)(OH)(H₂O)₂]", "known_error": "We found too few measured constants of this sort to check it. As a rough guide, this is the check of our binding constants. Against 553 binding constants that were measured, or follow from measured constants, ωB97M-V's values with 12 outer waters were 2.5 powers of ten off on average (50% of their mean size), with a mean error of +1.8.", "scatter": "Independent searches of one solute's outer waters scatter by about 6 kJ/mol, which here is a standard deviation of about 1.4 in the value.", "log₁₀ K of exchange": {"ωB97M-V": 6.2, "PBE0-D3(BJ)": 4.7, "r²SCAN-D4": 4.4}, "agreement": "The 3 methods agree in sign, and span 1.8, or 29% of ωB97M-V's value. They share the structures and the model of the water, whose errors aren't in that spread."}, {"model": "with no outer waters", "equation": "[Sb(OH)₃] + C₄H₆O₆ ⇌ [Sb(C₄H₄O₆)(OH)(H₂O)] + H₂O", "known_error": "We found too few measured constants of this sort to check it. As a rough guide, this is the check of our binding constants. Against 553 binding constants that were measured, or follow from measured constants, ωB97M-V's values with no outer waters were 9.3 powers of ten off on average (185% of their mean size), with a mean error of +9.3.", "log₁₀ K of exchange": {"ωB97M-V": 2.6, "PBE0-D3(BJ)": 2.7, "r²SCAN-D4": 2.6, "LC-ωPBE-D3(BJ)": 2.8, "CCSD(T)": 2.1}, "agreement": "The 5 methods agree in sign, and span 0.7, or 27% of ωB97M-V's value. They share the structures and the model of the water, whose errors aren't in that spread.", "in_another_continuum": {"ωB97M-V in C-PCM": 2.6}}], "free_energy's_parts_kJ_per_mol": {"ωB97M-V energy in a vacuum": -15.8, "ωB97M-V SMD solvation": -24.1, "B3LYP-D4 nuclear motion, with spin and symmetry": 24.9, "total with no outer waters": -15.1, "ωB97M-V change to the model with outer waters": -20.4, "total with 12 outer waters": -35.5}, "species": [{"species": "[Sb(OH)₃]", "spin": "singlet", "coordination_number": 3, "shape": "trigonal pyramidal", "bonds_to_the_centre": [{"donor": "OH", "B3LYP-D4_lengths_Å": [2.009, 2.013, 2.023], "ωB97M-V_bond_orders": [0.71, 0.71, 0.69]}], "ωB97M-V_charges_e": {"Sb": 1.64, "OH, on average": -0.55}, "most_positive_proton": {"on": "O", "ωB97M-V_charge_e": 0.399, "B3LYP-D4_bond_length_Å": 0.972}, "ωB97M-V_levels_eV": {"highest filled": -9.893, "lowest empty": 0.822}, "ωB97M-V_dipole_D": 8.41, "ωB97M-V_SMD_solvation_energy_kJ_per_mol": -112.7, "CCSD_T1_diagnostic": 0.017, "B3LYP-D4_zero_point_energy_kJ_per_mol": 98.9, "B3LYP-D4_symmetric_stretch_of_the_bonds_to_the_centre_cm⁻¹": 568, "symmetry_number": 3, "searched": {"relaxations by the learned potential": 264, "constitutions ranked by DFT": 8, "forms that DFT began to relax": 7}, "other_forms": [{"form": "[Sb(OH)₃(H₂O)]", "spin": "singlet", "shape": "seesaw", "donors": {"OH": 3, "H₂O": 1}, "free_energy_above_it_with_no_outer_waters_kJ_per_mol": {"ωB97M-V": 10.8, "PBE0-D3(BJ)": 11.5, "r²SCAN-D4": 9.5, "LC-ωPBE-D3(BJ)": 12.9}}], "forms_compared_with_outer_waters": {"about": "Each is from its own search, and as DFT left it. Their free energies are by ωB97M-V and the learned potential's vibrations, and are unsure by about 10 kJ/mol. ", "forms": [{"form": "[Sb(OH)₃]", "spin": "singlet", "shape": "trigonal pyramidal", "donors": {"OH": 3}, "free_energy_kJ_per_mol": 0}, {"form": "[Sb(OH)₃(H₂O)]", "spin": "singlet", "shape": "seesaw", "donors": {"OH": 3, "H₂O": 1}, "free_energy_kJ_per_mol": 4}]}, "its_clusters_with_outer_waters": [{"hydrogen_bonds_given_to_the_outer_waters": 3, "hydrogen_bonds_taken_from_them": 4, "ωB97M-V_charge_on_them_e": -0.1, "B3LYP-D4_bonds_to_the_centre_Å": {"OH": [2.003, 2.014, 2.031]}, "ωB97M-V_chemical_potential_less_that_with_no_outer_waters_kJ_per_mol": 12.0}, {"hydrogen_bonds_given_to_the_outer_waters": 3, "hydrogen_bonds_taken_from_them": 4, "ωB97M-V_charge_on_them_e": -0.09, "B3LYP-D4_bonds_to_the_centre_Å": {"OH": [2.003, 2.004, 2.029]}, "ωB97M-V_chemical_potential_less_that_with_no_outer_waters_kJ_per_mol": 17.4}]}, {"species": "C₄H₆O₆", "spin": "singlet", "the_ligands'_movable_protons_are_on": {"carboxyl O": 2, "alcohol O": 2}, "most_positive_proton": {"on": "O", "ωB97M-V_charge_e": 0.438, "B3LYP-D4_bond_length_Å": 0.977}, "ωB97M-V_most_negative_donor's_charge_e": -0.63, "ωB97M-V_levels_eV": {"highest filled": -10.452, "lowest empty": 0.773}, "ωB97M-V_dipole_D": 5.71, "ωB97M-V_SMD_solvation_energy_kJ_per_mol": -78.4, "CCSD_T1_diagnostic": 0.0147, "B3LYP-D4_zero_point_energy_kJ_per_mol": 299.2, "symmetry_number": 1, "searched": {"relaxations by the learned potential": 220, "constitutions ranked by DFT": 1, "forms that DFT began to relax": 5}, "its_clusters_with_outer_waters": [{"hydrogen_bonds_given_to_the_outer_waters": 3, "hydrogen_bonds_taken_from_them": 6, "ωB97M-V_charge_on_them_e": 0.05, "ωB97M-V_chemical_potential_less_that_with_no_outer_waters_kJ_per_mol": 4.9}, {"hydrogen_bonds_given_to_the_outer_waters": 4, "hydrogen_bonds_taken_from_them": 5, "ωB97M-V_charge_on_them_e": 0.13, "ωB97M-V_chemical_potential_less_that_with_no_outer_waters_kJ_per_mol": 5.6}, {"hydrogen_bonds_given_to_the_outer_waters": 3, "hydrogen_bonds_taken_from_them": 4, "ωB97M-V_charge_on_them_e": 0.14, "ωB97M-V_chemical_potential_less_that_with_no_outer_waters_kJ_per_mol": -3.9}]}, {"species": "[Sb(C₄H₄O₆)(OH)(H₂O)]", "spin": "singlet", "coordination_number": 4, "shape": "seesaw", "bonds_to_the_centre": [{"donor": "alcohol O of C₄H₄O₆", "B3LYP-D4_lengths_Å": [2.046], "ωB97M-V_bond_orders": [0.62]}, {"donor": "carboxyl O of C₄H₄O₆", "B3LYP-D4_lengths_Å": [2.11], "ωB97M-V_bond_orders": [0.52]}, {"donor": "OH", "B3LYP-D4_lengths_Å": [2.02], "ωB97M-V_bond_orders": [0.69]}, {"donor": "H₂O", "B3LYP-D4_lengths_Å": [2.526], "ωB97M-V_bond_orders": [0.2]}], "ωB97M-V_charges_e": {"Sb": 1.67, "C₄H₄O₆": -1.32, "H₂O": 0.12, "OH": -0.47}, "the_ligands'_movable_protons_are_on": {"alcohol O": 1, "carboxyl O": 1}, "most_positive_proton": {"on": "O", "ωB97M-V_charge_e": 0.429, "B3LYP-D4_bond_length_Å": 0.972}, "ωB97M-V_levels_eV": {"highest filled": -10.08, "lowest empty": 0.633}, "ωB97M-V_dipole_D": 17.14, "ωB97M-V_SMD_solvation_energy_kJ_per_mol": -184.4, "CCSD_T1_diagnostic": 0.016, "B3LYP-D4_zero_point_energy_kJ_per_mol": 340.6, "symmetry_number": 1, "searched": {"relaxations by the learned potential": 528, "constitutions ranked by DFT": 57, "forms that DFT began to relax": 15}, "other_forms": [{"form": "[Sb(C₄H₄O₆)(OH)]", "spin": "singlet", "shape": "trigonal pyramidal", "donors": {"carboxyl O of C₄H₄O₆": 1, "alcohol O of C₄H₄O₆": 1, "OH": 1}, "the_ligands'_movable_protons_are_on": {"alcohol O": 1, "carboxyl O": 1}, "free_energy_above_it_with_no_outer_waters_kJ_per_mol": {"ωB97M-V": -1.6, "PBE0-D3(BJ)": -1.7, "r²SCAN-D4": 1.7, "LC-ωPBE-D3(BJ)": -3.7}}, {"form": "[Sb(C₄H₃O₆)(H₂O)]", "spin": "singlet", "shape": "seesaw", "donors": {"carboxyl O of C₄H₃O₆": 1, "alcohol O of C₄H₃O₆": 2, "H₂O": 1}, "the_ligands'_movable_protons_are_on": {"carboxyl O": 1}, "free_energy_above_it_with_no_outer_waters_kJ_per_mol": {"ωB97M-V": 7.8, "PBE0-D3(BJ)": 8.7, "r²SCAN-D4": 10.0, "LC-ωPBE-D3(BJ)": 7.4}}], "B3LYP-D4_harmonic_wavenumbers_cm⁻¹": "42 49 62 89 113 121 130 175 180 196 207 226 270 285 309 327 364 411 484 497 520 543 559 581 615 669 691 783 820 844 893 902 907 996 1092 1155 1201 1257 1276 1300 1320 1344 1353 1456 1566 1706 1779 3066 3077 3268 3544 3735 3769 3815", "B3LYP-D4_atoms_Å": "Sb 0.000 0.000 0.000; O 1.261 3.309 2.114; C 0.948 2.468 1.280; O 0.434 1.306 1.598; C 1.144 2.708 -0.229; O 0.518 1.713 -0.993; C 2.652 2.815 -0.540; O 3.420 1.704 -0.136; C 2.851 3.100 -2.035; O 3.728 2.311 -2.641; O 2.279 3.992 -2.631; H 0.696 3.691 -0.451; H 3.039 3.703 -0.013; O 0.152 -1.454 2.059; O 1.929 -0.546 -0.248; H 2.915 0.851 -0.215; H 4.080 1.685 -1.968; H 0.950 -1.276 2.586; H 0.210 -2.394 1.819; H 2.174 -1.350 0.240", "forms_compared_with_outer_waters": {"about": "Each is from its own search, and as DFT left it. Their free energies are by ωB97M-V and the learned potential's vibrations, and are unsure by about 10 kJ/mol. ", "forms": [{"form": "[Sb(C₄H₄O₆)(OH)(H₂O)₂]", "spin": "singlet", "shape": "square pyramidal", "donors": {"carboxyl O of C₄H₄O₆": 1, "alcohol O of C₄H₄O₆": 1, "H₂O": 2, "OH": 1}, "the_ligands'_movable_protons_are_on": {"alcohol O": 1, "carboxyl O": 1}, "free_energy_kJ_per_mol": 0}, {"form": "[Sb(C₄H₄O₆)(OH)(H₂O)]", "spin": "singlet", "shape": "seesaw", "donors": {"carboxyl O of C₄H₄O₆": 1, "alcohol O of C₄H₄O₆": 1, "OH": 1, "H₂O": 1}, "the_ligands'_movable_protons_are_on": {"alcohol O": 1, "carboxyl O": 1}, "free_energy_kJ_per_mol": 3}]}, "its_clusters_with_outer_waters": [{"its_form_in_this_cluster": {"form": "[Sb(C₄H₄O₆)(OH)(H₂O)₂]", "spin": "singlet", "shape": "square pyramidal", "donors": {"carboxyl O of C₄H₄O₆": 1, "alcohol O of C₄H₄O₆": 1, "H₂O": 2, "OH": 1}, "the_ligands'_movable_protons_are_on": {"alcohol O": 1, "carboxyl O": 1}}, "hydrogen_bonds_given_to_the_outer_waters": 6, "hydrogen_bonds_taken_from_them": 6, "ωB97M-V_charge_on_them_e": 0.1, "B3LYP-D4_bonds_to_the_centre_Å": {"alcohol O of C₄H₄O₆": [2.057], "carboxyl O of C₄H₄O₆": [2.253], "OH": [2.022], "H₂O": [2.34, 2.826]}, "ωB97M-V_chemical_potential_less_that_with_no_outer_waters_kJ_per_mol": -12.6}], "the_first_cluster's_B3LYP-D4_atoms_Å": "Sb 0.000 0.000 0.000; O 2.596 2.891 1.726; C 1.916 2.130 1.030; O 1.249 1.129 1.497; C 1.853 2.314 -0.495; O 0.832 1.543 -1.075; C 3.237 1.963 -1.091; O 3.700 0.681 -0.739; C 3.209 2.211 -2.603; O 3.376 1.206 -3.429; O 3.052 3.346 -3.038; H 1.668 3.383 -0.690; H 3.958 2.696 -0.696; O -0.257 -1.752 2.203; O 1.637 -1.077 -0.499; H 2.968 0.015 -0.670; H 3.270 0.280 -3.049; H 0.573 -2.067 2.624; H -0.542 -2.511 1.651; H 1.761 -1.942 -0.031; O -0.876 -0.430 -2.127; H -1.158 -1.388 -2.157; H -0.333 -0.266 -2.954; O 0.511 -0.102 -4.377; H 0.698 0.853 -4.532; H 1.353 -0.503 -4.080; O 2.065 -3.516 0.645; H 2.826 -4.016 0.315; H 2.247 -3.312 1.598; O 0.722 2.673 -4.746; H 0.093 2.855 -4.000; H 1.578 3.006 -4.419; O 3.849 5.148 0.692; H 3.419 4.334 1.042; H 4.536 5.359 1.342; O 5.154 0.469 1.577; H 4.667 0.547 0.721; H 5.801 -0.238 1.436; O 2.224 -2.627 3.178; H 2.635 -1.722 3.280; H 2.371 -3.101 4.010; O -0.106 3.913 -7.072; H 0.194 3.458 -6.249; H -0.213 3.201 -7.720; O -0.617 -3.874 0.363; H 0.369 -3.919 0.400; H -0.932 -4.744 0.653; O 3.082 -0.113 3.300; H 2.348 0.314 2.814; H 3.869 0.055 2.725; O 2.655 -1.257 -2.980; H 3.259 -2.011 -3.055; H 2.230 -1.319 -2.085; O -1.527 -3.026 -2.081; H -2.479 -3.203 -2.111; H -1.226 -3.369 -1.202; O -0.876 3.008 -2.560; H -1.697 2.502 -2.651; H -0.298 2.450 -1.978"}], "run_times": ["a search by a learned potential (OrbMol-v2, with a cheap continuum), with single points by B3LYP-D4 in C-PCM water in PySCF, 2 runs (3 to 10 atoms): 18 to 69 s each on 8 vCPUs (AMD EPYC).", "relaxation of the likeliest forms by B3LYP-D4 in C-PCM water, in PySCF, 3 runs (3 to 13 atoms): 17 to 179 s each on 4 vCPUs (AMD EPYC, Intel Xeon).", "a search by a learned potential (OrbMol-v2, with a cheap continuum), with single points and forces by B3LYP-D4 in C-PCM water in PySCF (13 atoms): 109 s on 8 vCPUs (AMD EPYC).", "vibrations by B3LYP-D4 in C-PCM water, in PySCF, 3 runs (3 to 10 atoms): 5 to 132 s each on 4 vCPUs (AMD EPYC).", "def2-TZVPD single points in PySCF, in four functionals in SMD water, and in ωB97M-V also in C-PCM and a vacuum, 16 runs (3 to 20 atoms): 11 to 826 s each on 4 vCPUs (AMD EPYC, Intel Xeon).", "a search for forms with more bound waters by a learned potential (OrbMol-v2, with a cheap continuum), with single points by B3LYP-D4 in C-PCM water in PySCF, 2 runs (13 to 23 atoms): 38 to 85 s each on 8 vCPUs (AMD EPYC).", "a search of outer waters by a learned potential (OrbMol-v2, with a cheap continuum), 10 runs (43 to 59 atoms): 504 to 1,355 s each on 32 vCPUs (AMD EPYC, Intel Xeon).", "relaxation with outer waters by B3LYP-D4 in C-PCM water, in PySCF, 9 runs (43 to 56 atoms): 337 to 1,667 s each on 16 vCPUs (AMD EPYC, Intel Xeon).", "def2-TZVPD single points in PySCF, in three functionals in SMD water, 7 runs (43 to 52 atoms): 534 to 1,033 s each on 16 vCPUs (AMD EPYC, Intel Xeon).", "vibrations with outer waters by B3LYP-D4 in C-PCM water, in PySCF, 11 runs (43 to 59 atoms): 1,365 to 2,296 s each on 32 vCPUs (AMD EPYC, Intel Xeon).", "a search by a learned potential (OrbMol-v2, with a cheap continuum), with single points by B3LYP-D4 in C-PCM water in PySCF, 2 runs (16 to 26 atoms): 230 to 414 s each on 16 vCPUs (AMD EPYC).", "relaxation of the likeliest forms by B3LYP-D4 in C-PCM water, in PySCF, 3 runs (16 to 23 atoms): 200 to 745 s each on 8 vCPUs (AMD EPYC, Intel Xeon).", "vibrations by B3LYP-D4 in C-PCM water, in PySCF, 4 runs (16 to 20 atoms): 182 to 411 s each on 16 vCPUs (AMD EPYC, Intel Xeon).", "a search by a learned potential (OrbMol-v2, with a cheap continuum), with single points and forces by B3LYP-D4 in C-PCM water in PySCF (26 atoms): 518 s on 16 vCPUs (AMD EPYC).", "def2-TZVPD single points in PySCF, in four functionals in SMD water, and in ωB97M-V also in C-PCM and a vacuum (23 atoms): 533 s on 8 vCPUs (AMD EPYC).", "def2-TZVPD single points in PySCF, in three functionals in SMD water, 3 runs (53 to 59 atoms): 835 to 1,191 s each on 32 vCPUs (AMD EPYC).", "relaxation with outer waters by B3LYP-D4 in C-PCM water, in PySCF (59 atoms): 810 s on 32 vCPUs (AMD EPYC)."]}